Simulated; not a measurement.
{"series": "Knocking Al, kicked with any ligands of its own, off a rearranged form of amorphous Al₂O₃ with OH, along the normal, after a modification (OH replaced by F)", "what_changes": "the coverage, and with it the site", "about": "These values are gathered from the members' own records, and the series may have further members that aren't given here. A pair of members is compared in the methods that have both. The methods disagree on it if two put it in opposite orders, each by more than any stated margin, and it's otherwise too close to tell if one is within that margin. Signs are counted likewise. A percentage is null where the mean size is within the margin. Agreement between methods doesn't show that they're right.", "quantities": [{"quantity": "the least kick that takes it off, in eV", "methods_and_checks": ["Molecular dynamics in r²SCAN in VASP, on few k-points, with each threshold found to within 3%. Where surfaces are compared, each has one site, chosen for its few bonds to the host, and beside a foreign atom if any is. It needn't be the easiest site. A group's atoms all get the same velocity, and the threshold for a recoil of just one of them could be quite different. A sample was searched again in other functionals. Three thresholds in r²SCAN were checked against electron-beam damage. A threshold's largest part is the energy to free an atom, which was checked by 24 elements' cohesive energies, without zero-point or spin–orbit terms. In r²SCAN those are a mean of 0.36 eV (6%) off, and the differences between elements 0.51 eV (25%), of which 94% have the right sign. The three thresholds meet the marks that were set beforehand, and those differences miss theirs, of 20%. Neither check has a surface of this sort, so it's unchecked."], "members": [{"member": "none: Al(OH) from atom 80, with 3 bonds to O", "note": "Al(OH)₂ leaves. Its own record lists doubts.", "r²SCAN": 16.7}, {"member": "1 in the cell, or 0.9 per nm²: AlF from atom 83, with 3 bonds to O", "note": "AlF(OH) leaves.", "r²SCAN": 20.8}, {"member": "6 in the cell, or 5.4 per nm²: AlF from atom 79, with 4 bonds to F and O", "note": "AlF₃ leaves. After a weaker kick it comes back while moving fast sideways, and might then bounce off.", "r²SCAN": 11.8}]}, {"quantity": "the frozen removal energy, in eV", "methods_and_checks": ["In VASP, on few k-points. The energy to take the kicked atoms far away with every atom frozen, theirs and the slab's, as single points on the r²SCAN structure. The slab and the free atoms are each neutral, and each the lowest that a few starting spins led to. The other methods start from r²SCAN's electronic states, and only rVV10 has long-range dispersion. Nothing relaxes, so it's more than a desorption energy. It can't be measured."], "members": [{"member": "none: Al(OH) from atom 80, with 3 bonds to O", "note": "Its own record lists doubts.", "r²SCAN": 12.03, "r²SCAN+rVV10": 12.23, "PBEsol": 11.48, "RPBE": 10.05, "HSE06": 12.07}, {"member": "1 in the cell, or 0.9 per nm²: AlF from atom 83, with 3 bonds to O", "r²SCAN": 11.49, "r²SCAN+rVV10": 11.7, "PBEsol": 10.96, "RPBE": 9.72, "HSE06": 11.48}, {"member": "6 in the cell, or 5.4 per nm²: AlF from atom 79, with 4 bonds to F and O", "r²SCAN": 12.76, "r²SCAN+rVV10": 12.99, "PBEsol": 12.01, "RPBE": 10.47, "HSE06": 12.84}], "agreement": {"margin": 0.1, "all methods": {"on_each_member's_sign": {"agree": 3, "disagree": 0}, "on_each_pair's_order": {"agree": 3, "disagree": 0}}, "r²SCAN+rVV10 against r²SCAN": {"on_each_member's_sign": {"agree": 3, "disagree": 0}, "on_each_pair's_order": {"agree": 3, "disagree": 0}, "mean_difference": 0.213, "mean_absolute_difference_as_percent_of_the_mean_size": 1.8, "mean_absolute_difference_in_changes_between_members_as_percent_of_their_mean_size": 2.4}, "PBEsol against r²SCAN": {"on_each_member's_sign": {"agree": 3, "disagree": 0}, "on_each_pair's_order": {"agree": 3, "disagree": 0}, "mean_difference": -0.61, "mean_absolute_difference_as_percent_of_the_mean_size": 5.0, "mean_absolute_difference_in_changes_between_members_as_percent_of_their_mean_size": 17.3}, "RPBE against r²SCAN": {"on_each_member's_sign": {"agree": 3, "disagree": 0}, "on_each_pair's_order": {"agree": 3, "disagree": 0}, "mean_difference": -2.01, "mean_absolute_difference_as_percent_of_the_mean_size": 16.6, "mean_absolute_difference_in_changes_between_members_as_percent_of_their_mean_size": 40.9}, "HSE06 against r²SCAN": {"on_each_member's_sign": {"agree": 3, "disagree": 0}, "on_each_pair's_order": {"agree": 3, "disagree": 0}, "mean_difference": 0.0367, "mean_absolute_difference_as_percent_of_the_mean_size": 0.4, "mean_absolute_difference_in_changes_between_members_as_percent_of_their_mean_size": 7.1}}}]}